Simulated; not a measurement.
{"formula": "V2CrCo3", "space_group": "Cmmm", "property": "Bader charges", "method": {"name": "r²SCAN, with Bader's analysis of the density", "program": "our DFT code", "known_error": "In our tests on over 100 crystals, our DFT code's and VASP's mean charges of an element differed by 0.01 e in the median, and by about 0.3 e at most, in perchlorates, where our DFT code's match a calculation with all the electrons."}, "notes": ["A Bader charge is not an oxidation state: in a salt it's usually smaller, and in an alloy it also counts how the atoms share the space.", "Our own script averages the atoms' charges, and gives any maximum of the density on a bond between two like atoms of a non-metal or metalloid to those atoms.", "Electrons between the atoms, as in an electride, count as an atom's unless the density has a maximum there.", "The remaining notes are on the crystal's structure and ground state.", "r²SCAN puts the magnetic metals Cr, Fe and Co too low in energy beside many of their compounds, so one that has been made can seem unstable, most of all where that element is among its competing phases.", "r²SCAN can give a metal moments that are too large, or that the real one lacks, and can choose the wrong order."], "caution": "The crystal's structure or ground state is in some doubt; see the notes after the results.", "values": {"mean_charges_e": {"V": 0.95, "Cr": 0.55, "Co": -0.82}, "mean_basin_volumes_Å3": {"V": 9.9, "Cr": 11.0, "Co": 13.6}}, "structure": {"cell": {"a": 4.077, "b": 12.085, "c": 2.909}, "sites": [["V", "4i", 0, 0.3367, 0], ["Cr", "2a", 0, 0, 0], ["Co", "2c", 0.5, 0, 0.5], ["Co", "4j", 0, 0.1731, 0.5]], "relaxed_in": "r²SCAN", "starting_structure": "a calculated one from the Alexandria database"}, "ground_state": {"method": "r²SCAN", "program": "our DFT code", "energy_above_hull_meV_per_atom": 48, "magnetic_order": "antiferromagnetic"}, "notes_on_the_results": {"notes": ["The remaining notes are on the crystal's structure and ground state.", "The crystal's relaxation moved far from the starting structure."]}, "run_times": {"this_property": ["Our DFT code, r²SCAN single point with Bader charges (12 atoms, 594 k-points, spin-polarised): 43 s on 16 vCPUs (AMD EPYC)."]}}